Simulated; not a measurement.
{"film": "amorphous In–Ga oxide (In:Ga = 3:1)", "defect": "an oxygen vacancy", "method": "Plane-wave PAW DFT in VASP 6.6.1, with the potentials In_d, Ga_d_GW, Zn, O and H, at 450 eV, in a periodic amorphous cell of about 72 metal atoms, made self-consistent at the one k-point (¼, ¼, ¼). Each run begins with a rough one in PBEsol, which in a charged cell gives a BRMIX warning, as it starts from neutral atoms. Every run is a single point at a structure that r²SCAN relaxed in our DFT code, in a cell that a learned potential had quenched. A defect's structure is a minimum from a search about one site. It needn't be the lowest there, nor its charge the stable one. The cell has one defect for about 100 O, and a uniform background cancels any charge. Its O are matched to the perfect film's by the least movement, which also names any vacant site, and a distance from the defect is from the nearest of that site and its H. r²SCAN and LAK are meta-GGAs, and HSE06 is a screened hybrid. A quadrupole coupling, as NMR sees it, is C_Q = eQV_zz/h, where V_zz is the largest principal value in size of the electric field gradient at the nucleus, with the atoms at rest and no spin. η is that tensor's asymmetry, from 0 to 1, and near 1 the sign of C_Q means little. Q is 2.85783 for ²H, −25.58 for ¹⁷O, 772 for ¹¹⁵In, 107 for ⁷¹Ga and 122 for ⁶⁷Zn, in mb (Pyykkö, Mol. Phys. 116, 1328, 2018), the last good to 8%. The cores are frozen, so their polarisation is left out. The atoms described are any H, any hydroxyl's O, the nearest metal to any H on metal and, where electrons are trapped, the nearby metal or pair of metals whose spheres gain most s electrons in r²SCAN. Beside an H, those must also match the metals that hold the electrons in our DFT code. If that leaves no O or no metal, the most changed one is added, which is that within 4 Å whose 1s level the defect moves most, up or down. In, Ga and Zn count as bonded to O within 2.65, 2.35 and 2.5 Å, and to H within 2.45, 2.2 and 2.25, and H to O within 1.3.", "film's_making": "The film is modelled by 8 cubic, periodic and stoichiometric cells of 180 atoms, with no surface and no hydrogen of their own. A learned potential cooled each from a melt, at 10 K/ps from 1,900 to 700 K, at no pressure. r²SCAN relaxed the cells to zero pressure, though a cube keeps a shear stress of about 1 GPa, and aged them: it put a vacancy (neutral, and +2) or a proton at each O, or a hydride beside each metal atom, relaxed, undid that and relaxed again, and kept any form that was over 0.04 eV lower with no O–O or metal–metal bond. A wider search can still find lower ones. A sputtered or ALD film isn't made so, and its structure may differ.", "known_errors": "Against PySCF's r²SCAN with all electrons in 11 small molecules, the gradients at In, Ga and Zn were on average 10 to 12% too small with the usual potentials, and 2 to 4% with semicore ones, which free the next s and p shells. With either they were about 4% too small at O, and 3% too large at H. In four cells of amorphous InGaZnO₄, semicore potentials raised In's by 10%, Ga's by 9% and Zn's by 4%. No value here is corrected for that. In five defects' cells with the usual potentials, a cutoff of 600 eV or four k-points moved an element's in r²SCAN by under 1% on average. No larger cell was tried, and no second code has repeated a film.", "lab_check": "Against seven measured couplings of Zn, Ga and O in crystalline oxides and hydroxides, r²SCAN's median miss was 20%, which misses our bar of 15%, LAK's 20% and HSE06's 18%. r²SCAN's were 20 to 26% too small at three Ga, 43% at the one Zn, and up to 17% too large at three O. With semicore potentials, which we tried afterwards, its median miss was 18%. We found none at In or H, or in a film.", "series": "Quadrupole couplings: oxygen vacancies in amorphous In–Ga oxide (In:Ga = 3:1)", "cell": {"name": "cell 3, site 142, from a later search", "atoms_with_no_defect": "In54 Ga18 O108", "side_Å": 13.35, "film's_density_g/cm³": 6.51}, "charge": "+2", "metals_about_the_vacant_site_in_the_perfect_film": "In2Ga", "atoms_within_4_Å_of_the_defect_or_described_below,_by_their_numbers_in_this_cell,_xyz_in_Å": "the vacant site: 0.00 0.00 0.00; O 169: 0.85 0.89 -1.29; Ga 56: 0.47 -0.68 -2.10; O 113: 0.75 1.34 1.76; In 46: 0.89 -0.74 2.16; In 43: -0.41 2.49 0.19; Ga 70: -2.39 -0.08 -0.91; O 168: -1.32 -1.11 -1.98; O 92: -2.13 1.64 -0.49; O 142: 2.59 -0.67 1.03; O 139: 1.56 -1.98 -1.39; In 48: 2.55 1.40 0.46; O 150: -2.74 -1.20 0.50; O 79: -0.99 -0.64 3.09; O 167: 0.27 -2.95 1.86; O 157: 1.47 3.18 -0.41; Ga 68: 2.83 -2.13 -0.06; In 11: -2.04 -2.35 2.23; In 38: -1.51 1.39 3.31; In 18: 2.08 2.35 -2.35; O 107: -1.34 3.09 2.04", "nuclei": [{"nucleus": "¹⁷O of atom 113", "is": "the most changed O within 4 Å", "neighbours_(and_how_many_O_each_metal_has)": "In at 2.12 Å (5 O), In at 2.22 Å (6 O), In at 2.26 Å (6 O), In at 2.26 Å (6 O)", "from_the_defect_Å": 2.33, "in_the_perfect_film": "In at 2.11 Å (6 O), In at 2.12 Å (6 O), In at 2.14 Å (6 O), In at 2.34 Å (6 O)", "moved_from_there_Å": 0.38, "in_the_perfect_film_in_r²SCAN": {"C_Q_MHz": 1.51, "η": 0.42}, "C_Q_MHz": {"r²SCAN": -1.37, "LAK": -1.27, "HSE06": -1.45}, "η": {"r²SCAN": 0.52, "LAK": 0.69, "HSE06": 0.45}}, {"nucleus": "¹¹⁵In of atom 46", "is": "the most changed metal within 4 Å", "neighbours": "O at 2.05, 2.10, 2.11, 2.12 and 2.32 Å; nearest metal In at 3.08 Å", "from_the_defect_Å": 2.45, "in_the_perfect_film": "O at 2.10, 2.12, 2.13, 2.13, 2.22 and 2.42 Å; nearest metal In at 3.12 Å", "moved_from_there_Å": 0.33, "in_the_perfect_film_in_r²SCAN": {"C_Q_MHz": 198, "η": 0.56}, "C_Q_MHz": {"r²SCAN": 351, "LAK": 345, "HSE06": 370}, "η": {"r²SCAN": 0.66, "LAK": 0.67, "HSE06": 0.67}}], "other_atoms_within_4_Å": {"columns": "the atom (and its neighbours), its distance from the defect in Å, C_Q in MHz in the perfect film in r²SCAN, the same here in r²SCAN, LAK and HSE06, and η here in r²SCAN", "rows": ["O 169 (In3Ga, was InGa2) 1.79 4.05 3.24 3.00 3.41 0.84", "Ga 56 (4 O) 2.26 22.6 17.3 17.2 17.9 0.57", "In 43 (6 O) 2.53 -207 -277 -275 -291 0.46", "Ga 70 (4 O) 2.56 14.4 22.5 22.5 23.2 0.77", "O 168 (InGa2) 2.63 3.83 4.34 4.02 4.52 0.72", "O 92 (In2Ga) 2.73 4.52 5.37 4.96 5.65 0.14", "O 142 (In2Ga) 2.86 4.14 4.68 4.31 4.92 0.15", "O 139 (InGa2) 2.88 -3.98 4.28 3.91 4.53 0.95", "In 48 (6 O) 2.94 221 234 232 243 0.60", "O 150 (In3Ga) 3.03 -1.82 -3.58 -3.35 -3.72 0.78", "O 79 (In4) 3.31 -2.32 -1.74 -1.60 -1.88 0.41", "O 167 (In3Ga) 3.50 4.85 5.05 4.74 5.26 0.57", "O 157 (In4) 3.53 2.65 3.09 2.93 3.26 0.61", "Ga 68 (4 O) 3.54 21.1 12.1 11.9 12.5 0.82", "In 11 (6 O) 3.83 147 73 71 79 0.67", "In 38 (5 O) 3.89 97 -61 -61 -65 0.81", "In 18 (6 O) 3.92 -199 -175 -175 -187 0.59", "O 107 (In3) 3.94 3.73 2.82 2.61 3.02 0.81"]}, "run_times": ["r²SCAN ground state, with core levels and field gradients, in VASP, 2 runs (179 to 180 atoms): 460 to 660 s each on 16 vCPUs (AMD EPYC, Intel Xeon).", "LAK ground state, with core levels and field gradients, in VASP (179 atoms): 656 s on 16 vCPUs (AMD EPYC).", "HSE06 ground state, with core levels and field gradients, in VASP (179 atoms): 3,340 s on 16 vCPUs (AMD EPYC)."]}